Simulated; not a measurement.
{"material": "amorphous SiO₂/largely crystalline HfO₂ with an oxide layer of 50% Be and 50% Cs", "family": "dipole layers between amorphous silica and largely crystalline hafnia", "design": {"dopant": "Cs", "codopant": "Be", "share": 50}, "added_cations_1e14_per_cm2": {"Be": 3.63, "Cs": 3.63}, "method": "Learned potentials made this structure. NEP89 quenched the two films, and PET-MAD relaxed them, and then, with every mass set to 25 u, melted the middle of the stack at 5000 K, held it at 3200 K for 4.5 ps, cooled it to 1400 K in 9 ps and then to 100 K, and relaxed it. r²SCAN at 500 eV (PAW, Γ point, dipole correction) then relaxed it for up to 12 steps, towards 0.12 eV/Å. Atoms tagged 0 stayed where the potentials put them, and those tagged 2 moved as one body. The undoped stacks' and crystalline oxides' values were calculated beforehand in the DFT code, with the same PAW files. A threshold shift is the vacuum step of a blank, which is the same stack with a layer of HfO₂, less this stack's.", "check_against_measurements": "This method missed its check: for six elements, differences between mean shifts were 0.32 V off, where 0.25 was allowed and predicting no change gives 0.44. That supports a large change's direction, and not its size. The other quantities are unchecked. No measured shift was compared for Be. No measured shift was compared for Cs.", "limits": "There is no silicon channel, gate metal or fixed charge, and the layer was put at the interface by hand. The potentials have no explicit long-range electrostatics. PET-MAD's energies favour large dipoles more than r²SCAN's do, so it probably exaggerates differences between layers. The slab's free faces can set its gap. The melt's height is fixed by an assumed volume for each oxide, which the added thickness mostly repeats.", "note": "This is one small glass. Its step scatters from glass to glass by 0.6 to 1.2 V, depending on the layer, so only the mean of many is a prediction. A state's shares are as the DFT code divides it among the atoms, and another division would give other shares.", "zero_of_the_shifts": "The blank only adds HfO₂ to HfO₂, which should shift nothing, yet its vacuum step lies 0.26 ± 0.05 V from that of the stack with no layer, for an unknown cause. So the zero of these shifts is unsure by about that much, and those from the blank were mostly more negative than the measured ones.", "threshold_shift_of_all_cells_V": {"mean": -1.373, "standard_error": 0.101, "cells": 124, "mean_from_the_stack_with_no_layer": -1.105}, "r2SCAN": {"vacuum_step_hafnia_less_silica_eV": -0.554, "slab_gap_eV": 3.945, "highest_filled_state_shares": {"O": 0.94, "Si": 0.0, "Hf": 0.05, "Be": 0.0, "Cs": 0.0}, "lowest_empty_state_shares": {"O": 0.39, "Si": 0.0, "Hf": 0.61, "Be": 0.0, "Cs": 0.0}, "threshold_shift_V": -0.444, "largest_force_left_eV_per_angstrom": 0.099, "dopants": {"Be": {"effective_coordination_number": 3.06, "oxygen_bond_angstrom": 1.559, "share_of_its_oxygens_on_Si": 0.14, "share_of_its_oxygens_on_Hf": 0.71}, "Cs": {"effective_coordination_number": 6.81, "oxygen_bond_angstrom": 3.184, "share_of_its_oxygens_on_Si": 0.38, "share_of_its_oxygens_on_Hf": 0.58}}, "Si_O_Si_bridges": 48, "oxygens_on_one_Si": 1, "O_O_bonds": 0}, "structure_from_the_learned_potentials": {"cell_angstrom": [10.5, 10.5, 29.0], "elements": "O O Si Si Si Si O Si O O O Si O O O O O O O O Si Si Si Si O O O O O O O Si O O O O O O Si O Si O O O Si Si Si Si O O Si Si Si O O O Si O O O O O O Si Si Si O O O O O O Hf O O O Hf O Hf O O Hf Hf O Hf O O O O Hf O Hf Hf O O O O O O O O O O O O O O O O Hf O O Hf Hf O Hf O O O O Hf Hf Hf O Hf Hf Hf Hf O O O O O O Hf O O O O Hf Hf O O Hf O Be Cs O O Cs O O Cs Cs Be Be O Be", "tags": "01000011111001110101001001000010001001101101101111101111101100010011000011211122222122212221112211222121211111121222211212121221121122211211212111111111111111", "positions_angstrom": [[1.488, 1.186, 6.901], [3.615, 1.493, 9.785], [5.208, 3.607, 6.245], [2.001, 6.512, 8.466], [0.108, 1.765, 7.595], [2.524, 10.424, 6.675], [0.294, 3.869, 11.016], [8.102, 1.128, 11.771], [3.592, 3.297, 11.68], [5.77, 9.301, 12.714], [7.033, 2.328, 12.054], [10.142, 4.735, 7.895], [2.964, 9.984, 8.194], [1.031, 7.702, 12.101], [4.765, 9.651, 10.179], [8.039, 10.463, 12.877], [0.076, 7.246, 5.101], [7.343, 8.589, 10.991], [6.92, 10.474, 6.114], [7.276, 8.282, 14.305], [5.449, 0.636, 6.447], [6.545, 5.991, 6.387], [4.207, 4.781, 11.498], [3.738, 6.014, 6.11], [5.057, 3.62, 7.861], [6.612, 3.833, 9.921], [7.717, 6.801, 5.631], [5.443, 2.107, 5.768], [2.614, 6.814, 5.277], [1.752, 9.341, 5.743], [2.314, 7.16, 9.898], [5.653, 4.68, 8.925], [9.348, 0.839, 7.086], [1.266, 7.563, 7.47], [9.773, 8.987, 10.297], [9.539, 5.99, 7.075], [3.376, 6.123, 7.695], [3.418, 8.483, 12.025], [9.534, 4.846, 10.664], [9.103, 8.836, 6.216], [4.539, 9.638, 11.783], [0.209, 1.79, 9.241], [10.342, 3.314, 7.115], [9.604, 1.745, 11.775], [6.902, 3.852, 11.511], [9.23, 7.217, 6.031], [3.213, 1.771, 11.324], [7.47, 8.871, 12.743], [4.498, 5.213, 9.955], [9.137, 4.461, 9.142], [0.295, 2.25, 10.801], [4.172, 0.146, 9.073], [2.483, 7.287, 11.494], [8.324, 4.596, 11.72], [9.901, 6.395, 10.698], [9.035, 8.052, 12.686], [10.018, 7.83, 11.442], [7.96, 9.428, 8.311], [1.613, 1.635, 11.507], [7.922, 0.523, 10.286], [6.523, 4.466, 5.819], [3.907, 4.44, 5.682], [3.986, 0.092, 5.928], [8.212, 9.454, 9.92], [1.427, 7.761, 5.853], [8.323, 10.082, 6.884], [5.679, 4.675, 12.241], [3.172, 5.904, 12.078], [5.176, 6.732, 5.92], [1.083, 5.178, 8.506], [6.45, 5.825, 8.037], [5.37, 0.556, 8.067], [7.548, 1.753, 19.863], [6.266, 10.01, 16.245], [7.557, 4.252, 22.076], [8.782, 3.488, 17.009], [5.673, 9.623, 18.459], [6.015, 2.946, 19.719], [7.558, 8.032, 23.455], [0.563, 6.786, 21.874], [4.058, 4.257, 22.086], [5.808, 5.368, 22.359], [4.056, 8.035, 23.461], [0.811, 3.383, 18.839], [5.808, 0.124, 22.368], [0.558, 4.256, 22.085], [9.307, 1.486, 23.848], [4.531, 0.852, 18.14], [2.307, 1.491, 23.855], [4.057, 2.787, 23.479], [5.808, 1.488, 23.846], [0.589, 7.069, 19.74], [7.436, 7.008, 19.731], [3.468, 3.086, 18.562], [2.308, 9.184, 23.892], [2.308, 3.936, 23.899], [9.338, 8.126, 19.885], [7.456, 8.666, 18.332], [9.304, 3.932, 23.897], [0.56, 9.51, 22.076], [4.05, 1.538, 21.892], [5.763, 5.765, 20.252], [2.306, 6.741, 23.839], [9.406, 5.639, 20.305], [7.556, 1.534, 21.89], [0.497, 5.819, 18.057], [7.912, 5.858, 18.191], [5.884, 0.346, 20.2], [8.754, 9.611, 16.306], [3.38, 1.945, 16.73], [5.646, 8.192, 19.888], [4.046, 6.786, 21.875], [9.327, 9.562, 18.425], [0.56, 8.034, 23.46], [5.81, 9.18, 23.887], [2.308, 0.13, 22.373], [7.558, 9.506, 22.069], [3.746, 5.991, 17.951], [3.933, 8.74, 18.058], [4.056, 9.511, 22.076], [2.148, 9.759, 18.419], [0.558, 2.787, 23.48], [4.37, 1.904, 19.839], [9.309, 6.736, 23.827], [0.371, 1.739, 19.789], [9.308, 5.367, 22.359], [2.307, 5.374, 22.364], [4.02, 6.955, 19.687], [7.855, 0.975, 17.984], [5.811, 3.933, 23.898], [0.331, 0.526, 18.245], [2.306, 0.665, 20.037], [5.806, 6.739, 23.826], [0.559, 1.538, 21.893], [7.558, 2.785, 23.476], [2.288, 5.594, 20.164], [9.231, 0.34, 20.226], [9.306, 9.177, 23.885], [2.39, 0.252, 16.621], [9.431, 4.545, 18.557], [9.309, 0.124, 22.369], [0.57, 8.515, 18.049], [7.556, 6.78, 21.872], [2.264, 4.657, 18.066], [2.282, 8.218, 19.929], [6.043, 1.021, 15.566], [9.943, 6.899, 15.332], [9.107, 2.944, 19.86], [2.334, 3.624, 16.329], [3.908, 8.468, 15.089], [3.902, 0.598, 12.216], [7.501, 1.549, 15.632], [0.072, 1.309, 14.779], [5.976, 4.816, 16.282], [7.712, 0.258, 16.555], [8.079, 2.231, 16.854], [4.807, 1.842, 15.444], [7.446, 9.076, 15.549]]}, "structure_after_r2SCAN": {"cell_angstrom": [10.5, 10.5, 29.0], "elements": "O O Si Si Si Si O Si O O O Si O O O O O O O O Si Si Si Si O O O O O O O Si O O O O O O Si O Si O O O Si Si Si Si O O Si Si Si O O O Si O O O O O O Si Si Si O O O O O O Hf O O O Hf O Hf O O Hf Hf O Hf O O O O Hf O Hf Hf O O O O O O O O O O O O O O O O Hf O O Hf Hf O Hf O O O O Hf Hf Hf O Hf Hf Hf Hf O O O O O O Hf O O O O Hf Hf O O Hf O Be Cs O O Cs O O Cs Cs Be Be O Be", "tags": "01000011111001110101001001000010001001101101101111101111101100010011000011211122222122212221112211222121211111121222211212121221121122211211212111111111111111", "positions_angstrom": [[1.488, 1.186, 6.901], [3.629, 1.505, 9.775], [5.208, 3.607, 6.245], [2.001, 6.512, 8.466], [0.108, 1.765, 7.595], [2.524, 10.424, 6.675], [0.298, 3.891, 10.996], [8.106, 1.149, 11.751], [3.606, 3.317, 11.685], [5.761, 9.259, 12.682], [7.037, 2.346, 12.039], [10.142, 4.735, 7.895], [2.964, 9.984, 8.194], [1.013, 7.677, 12.078], [4.756, 9.652, 10.177], [8.016, 10.476, 12.839], [0.076, 7.246, 5.101], [7.34, 8.607, 10.959], [6.92, 10.474, 6.114], [7.314, 8.319, 14.289], [5.449, 0.636, 6.447], [6.545, 5.991, 6.387], [4.219, 4.801, 11.5], [3.738, 6.014, 6.11], [5.057, 3.62, 7.861], [6.618, 3.844, 9.919], [7.717, 6.801, 5.631], [5.443, 2.107, 5.768], [2.614, 6.814, 5.277], [1.752, 9.341, 5.743], [2.321, 7.169, 9.889], [5.653, 4.68, 8.925], [9.348, 0.839, 7.086], [1.266, 7.563, 7.47], [9.785, 9.017, 10.274], [9.539, 5.99, 7.075], [3.376, 6.123, 7.695], [3.371, 8.53, 12.013], [9.532, 4.861, 10.645], [9.103, 8.836, 6.216], [4.527, 9.649, 11.78], [0.218, 1.796, 9.233], [10.342, 3.314, 7.115], [9.609, 1.76, 11.745], [6.908, 3.869, 11.508], [9.23, 7.217, 6.031], [3.234, 1.793, 11.313], [7.473, 8.883, 12.714], [4.494, 5.21, 9.948], [9.128, 4.456, 9.13], [0.306, 2.269, 10.788], [4.172, 0.146, 9.073], [2.479, 7.302, 11.487], [8.333, 4.613, 11.712], [9.88, 6.415, 10.64], [9.022, 8.058, 12.628], [10.015, 7.841, 11.4], [7.96, 9.428, 8.311], [1.631, 1.666, 11.488], [7.924, 0.549, 10.261], [6.523, 4.466, 5.819], [3.907, 4.44, 5.682], [3.986, 0.092, 5.928], [8.218, 9.478, 9.914], [1.427, 7.761, 5.853], [8.323, 10.082, 6.884], [5.695, 4.71, 12.23], [3.191, 5.934, 12.074], [5.176, 6.732, 5.92], [1.083, 5.178, 8.506], [6.45, 5.825, 8.037], [5.37, 0.556, 8.067], [7.82, 2.068, 19.523], [6.504, 10.328, 15.981], [7.818, 4.58, 21.738], [9.076, 3.782, 16.68], [5.924, 9.924, 18.163], [6.287, 3.244, 19.301], [7.818, 8.361, 23.117], [0.823, 7.114, 21.536], [4.318, 4.586, 21.748], [6.069, 5.697, 22.022], [4.316, 8.364, 23.123], [1.087, 3.681, 18.525], [6.068, 0.452, 22.03], [0.818, 4.585, 21.748], [9.568, 1.815, 23.51], [4.697, 1.102, 17.85], [2.567, 1.82, 23.517], [4.318, 3.116, 23.141], [6.068, 1.817, 23.508], [0.859, 7.385, 19.404], [7.703, 7.302, 19.391], [3.734, 3.391, 18.22], [2.568, 9.512, 23.554], [2.568, 4.264, 23.561], [9.599, 8.445, 19.545], [7.701, 8.945, 17.983], [9.564, 4.26, 23.559], [0.821, 9.839, 21.738], [4.31, 1.867, 21.554], [6.024, 6.075, 19.898], [2.566, 7.07, 23.501], [9.667, 5.962, 19.962], [7.816, 1.862, 21.552], [0.77, 6.114, 17.728], [8.198, 6.158, 17.845], [6.155, 0.673, 19.865], [8.982, 9.88, 15.987], [3.626, 2.22, 16.404], [5.917, 8.51, 19.593], [4.306, 7.115, 21.537], [9.592, 9.861, 18.093], [0.82, 8.362, 23.122], [6.07, 9.508, 23.549], [2.568, 0.458, 22.035], [7.818, 9.835, 21.731], [4.006, 6.295, 17.593], [4.202, 9.004, 17.776], [4.316, 9.839, 21.738], [2.42, 10.072, 18.105], [0.818, 3.115, 23.142], [4.635, 2.224, 19.506], [9.569, 7.065, 23.489], [0.634, 2.035, 19.458], [9.568, 5.696, 22.021], [2.568, 5.702, 22.026], [4.283, 7.268, 19.35], [8.15, 1.29, 17.643], [6.071, 4.262, 23.56], [0.597, 0.827, 17.905], [2.552, 0.986, 19.715], [6.066, 7.068, 23.488], [0.82, 1.867, 21.555], [7.818, 3.113, 23.138], [2.56, 5.919, 19.82], [9.489, 0.65, 19.884], [9.567, 9.505, 23.547], [2.658, 0.512, 16.274], [9.71, 4.838, 18.246], [9.57, 0.452, 22.031], [0.844, 8.821, 17.716], [7.816, 7.109, 21.534], [2.533, 4.95, 17.724], [2.538, 8.546, 19.614], [6.295, 1.308, 15.253], [10.068, 6.991, 15.136], [9.373, 3.26, 19.542], [2.585, 3.915, 15.991], [4.127, 8.226, 15.038], [3.928, 0.625, 12.207], [7.758, 1.846, 15.305], [0.335, 1.524, 14.63], [6.27, 5.039, 15.991], [7.969, 0.554, 16.22], [8.354, 2.531, 16.52], [5.083, 2.17, 15.161], [7.618, 9.259, 15.423]]}, "run_times": ["melt and quench of 2 cells with the learned potential PET-MAD, 64 runs (158 atoms): 2,095 to 4,221 s each on 4 vCPUs (AMD EPYC, Intel Xeon).", "r²SCAN relaxation, 125 runs (158 atoms): 93 to 1,151 s each on 16 vCPUs (AMD EPYC, Intel Xeon).", "HSE06 single point, 4 runs (158 atoms): 336 to 896 s each on 16 vCPUs (AMD EPYC, Intel Xeon)."]}